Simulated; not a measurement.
{"formula": "Pu2Rh3Al", "space_group": "R-3m", "property": "plasma frequency and Fermi velocity", "method": {"name": "r²SCAN", "program": "The DFT code and BoltzTraP2 26.3.1", "known_error": "In our tests on 28 metals, its plasma frequencies missed the measured ones by 13% in the median and were mostly too high, most of all in the magnets Fe and FeSn, at 1.7 and 2.6 times the measured."}, "notes": ["BoltzTraP2 interpolated the bands from 2121 irreducible k-points. The sums over the Fermi surface are at 300 K, without spin–orbit coupling, averaged over magnetic domains. The plasma frequency is Drude's, unscreened. All electrons are taken to have one mean free path λ, which isn't calculated. Correlations that make electrons heavier are left out.", "In reality an actinide's 5f bands are much changed by spin–orbit coupling and by correlation, which are left out, so these figures are only a rough guide wherever those bands reach the Fermi level.", "These are the figures of the magnetic order that is given, and can change much with that order.", "The remaining notes are on the crystal's structure and ground state.", "A partly filled 5f shell has several states in r²SCAN, and a calculation can end in one that is up to 0.1 eV per atom above the lowest, with another gap and another ranking of the magnetic orders. In our tests, r²SCAN's volumes for metals with moments on plutonium ran from 6% too small to 10% too large.", "The ground state's moments on plutonium are the spins alone, without the orbital moments that spin–orbit coupling brings. The real moments on plutonium, and their order, may be quite different, and in many such metals they vanish.", "DFT can miss strong correlation in the 5f bands of plutonium, so the real states at the Fermi level may be quite different.", "r²SCAN can give a metal moments that are too large, or that the real one lacks, and can choose the wrong order."], "caution": "The crystal's structure or ground state is in some doubt; see the notes after the results.", "values": {"plasma_frequency_eV": 2.72, "rms_fermi_velocity_1e5_m_per_s": 2.84, "resistivity_times_mean_free_path_1e-16_ohm_m2": 20.6, "lowest_plasma_frequency_eV": 2.56, "highest_plasma_frequency_eV": 3.02, "resistivity_times_mean_free_path_along_best_axis_1e-16_ohm_m2": 17.4, "resistivity_times_mean_free_path_along_worst_axis_1e-16_ohm_m2": 22.7}, "structure": {"cell": {"a": 5.672, "c": 11.448}, "sites": [["Pu", "6c", 0, 0, 0.3754], ["Rh", "9d", 0.5, 0, 0.5], ["Al", "3a", 0, 0, 0]], "relaxed_in": "r²SCAN", "starting_structure": "a guess, made by putting other elements into another crystal's structure, and relaxing or resizing it with learned potentials"}, "ground_state": {"method": "r²SCAN", "program": "dft", "energy_above_hull_meV_per_atom": 0, "magnetic_order": "antiferromagnetic"}, "notes_on_the_results": {"notes": ["The plasma frequency is 2.56 eV in the ab plane and 3.02 along c, with a root mean square of 2.72. On their own k-mesh, these sums have 0.62 states per eV and atom at the Fermi level.", "The resistivity times λ is 22.7 × 10⁻¹⁶ Ω m² in the ab plane and 17.4 along c, with a harmonic mean of 20.6.", "The remaining notes are on the crystal's structure and ground state.", "Learned potentials relaxed some other structures of this formula and put them higher, and DFT didn't calculate them, so one may still be lower.", "In its magnetic order, a distortion strains the crystal by up to 0.9% and shifts atoms by up to 0.03 Å, which is averaged out in the structure that is given."]}, "run_times": {"this_property": ["r²SCAN single point with band energies, 12 runs (12 atoms, 500 k-points, spin-polarised): from 49 s (bands at 98 k-points) to 3.0 min (bands at 424 k-points) on 16 vCPUs, summing to 28 min.", "BoltzTraP2, band interpolation and Boltzmann transport, 4 runs (12 atoms, 18 bands): from 7 s (98 irreducible k-points) to 36 s (2,121 irreducible k-points) on 4 vCPUs (AMD EPYC), summing to 60 s.", "Together these used 7.4 vCPU-hours."]}}